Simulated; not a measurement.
{"formula": "Ac4NiAl3O12", "space_group": "I4/mmm", "property": "Bader charges", "method": {"name": "r²SCAN+U (U = 2.4 eV on Ni), with Bader's analysis of the density", "program": "our DFT code", "known_error": "In our tests on over 100 crystals, our DFT code's and VASP's mean charges of an element differed by 0.01 e in the median, and by about 0.3 e at most, in perchlorates, where our DFT code's match a calculation with all the electrons."}, "notes": ["Sites are numbered by element in the order of the structure's list, and are given only where an element's atoms differ by 0.05 e or more.", "A Bader charge is not an oxidation state: in a salt it's usually smaller, and in an alloy it also counts how the atoms share the space.", "Our own script averages the atoms' charges, and gives any maximum of the density on a bond between two like atoms of a non-metal or metalloid to those atoms.", "The values leave out spin–orbit coupling.", "The remaining notes are on the crystal's structure and ground state.", "In our tests on oxides, the gap in r²SCAN with a U missed measured ones by 0.5 eV on average, and was about as often too wide as too narrow.", "r²SCAN+U can choose the wrong magnetic order, or give one to a crystal that really has none.", "With a U, an order of the d orbitals can distort a crystal far more than it really does."], "caution": "The crystal's structure or ground state is in some doubt; see the notes after the results.", "values": {"mean_charges_e": {"Ni": 1.47, "Al": 2.59, "Ac": 2.28, "O": -1.53}, "charges_of_unlike_sites_e": {"O1": -1.6, "O2": -1.51, "O3": -1.42, "O4": -1.61}, "mean_basin_volumes_Å3": {"Ni": 7.2, "Al": 3.2, "Ac": 18.9, "O": 11.7}}, "structure": {"cell": {"a": 7.701, "c": 7.851}, "sites": [["Ni", "2a", 0, 0, 0], ["Al", "2b", 0, 0, 0.5], ["Al", "4c", 0, 0.5, 0], ["Ac", "8f", 0.25, 0.25, 0.25], ["O", "4d", 0, 0.5, 0.25], ["O", "4e", 0, 0, 0.2638], ["O", "8i", 0.2498, 0, 0], ["O", "8j", 0.2457, 0.5, 0]], "relaxed_in": "r²SCAN+U (U = 2.4 eV on Ni)", "starting_structure": "a calculated one from the Alexandria database"}, "ground_state": {"method": "r²SCAN+U", "program": "our DFT code", "energy_above_hull_meV_per_atom": 24, "magnetic_order": "antiferromagnetic", "kind_of_order_is_decided_in_this_method": false}, "notes_on_the_results": {"notes": ["The remaining notes are on the crystal's structure and ground state.", "The crystal's relaxation began in space group Im-3m with 20 atoms in the primitive cell, and didn't keep that symmetry.", "The magnetic order is undecided, since the lowest states are too close to rank with confidence."]}, "run_times": {"this_property": ["Our DFT code, r²SCAN+U single point with Bader charges (40 atoms, 5×5×5 k-mesh, spin-polarised): 41 s on 16 vCPUs (Intel Xeon)."]}}